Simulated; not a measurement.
{"formula": "CsAuF6", "space_group": "R-3", "property": "refractive index and optical absorption", "method": {"name": "r²SCAN by independent particles, moved to HSE06's gap, without excitons, local fields, phonons or spin–orbit coupling", "program": "dft", "known_error": "In our tests on 54 crystals with direct gaps over 1.2 eV, it missed the refractive index measured below the gap by 3% on average, while Abbe numbers were about a quarter too high, and absorption near the edge was often only half the measured."}, "notes": ["If p, d or f levels of Au form a band edge, spin–orbit coupling mixes them, which can brighten a weak or forbidden transition, though not one that parity forbids.", "If this gap lies between the filled and the empty d levels of Au, excitations within that shell can absorb light far below it.", "The onsets share the error of HSE06's gap. In our one test on a compound with trivalent Cu, Ag or Au, the mixed-valent AgO, HSE06's gap was a few tenths of an eV narrower than the measured one, though it often overstates other metals' gaps between d levels.", "Coordinates of k are in the reciprocal axes of the conventional cell.", "The remaining notes are on the crystal's structure and ground state.", "In our tests on compounds of Rh, Ir, Pd, Pt or Au with oxygen or a halogen, the gap in r²SCAN was typically 30 to 50% narrower than HSE06's, which may itself be too wide.", "With spin–orbit coupling a gap in r²SCAN is usually too narrow, so it needn't be nearer the real one than the gap without."], "values": {"refractive_index_at_long_wavelengths": 1.67, "electronic_permittivity": 2.78, "refractive_index_at_589_nm": 1.7, "refractive_index_at_589_nm_by_polarisation": {"across c": 1.69, "along c": 1.7}, "birefringence_at_long_wavelengths": 0.008, "birefringence_at_589_nm": 0.008, "abbe_number": 31, "onset_of_direct_absorption_at_1_per_μm_eV": 4.67, "onset_above_band_gap_eV": 0.07, "onset_of_direct_absorption_at_10_per_μm_eV": 5.88, "direct_absorption_at_589_nm_per_μm": 0, "efficiency_of_an_ideal_solar_cell_0.5_μm_thick_by_direct_absorption_percent": 0.0}, "structure": {"cell": {"a": 7.864, "c": 7.968}, "sites": [["Cs", "3a", 0, 0, 0], ["Au", "3b", 0, 0, 0.5], ["F", "18f", 0.0496, 0.2165, 0.6411]], "relaxed_in": "r²SCAN", "starting_structure": "a calculated one from the Materials Cloud three-dimensional crystals database, as copied in the data set Massive Atomic Diversity"}, "ground_state": {"method": "r²SCAN", "program": "dft", "energy_above_hull_meV_per_atom": 0, "magnetic_order": "none"}, "notes_on_the_results": {"notes": ["Every transition is moved up by 1.65 eV, which makes the least direct gap 4.59 eV, as in HSE06. That is also its band gap.", "The transition across r²SCAN's least direct gap, at the zone-boundary point k = (0.5, 0.5, 0), is forbidden or nearly so: its Kane energy 2|p|²/m is under 0.01 eV. The first transition at that point whose mean Kane energy is 1 eV or more lies 2.51 eV higher.", "The polarisations' onsets lie close together: their spread, from where one reaches 1 per μm to where all do, is 0.05 eV.", "Up to 12 eV, the mean ε₂, smoothed, has peaks of 0.36 at 4.9 eV, 4.1 at 6.2 eV, 17 at 7.5 eV and 0.57 at 8.7 eV.", "Spin–orbit coupling, which is left out, narrows the band gap by 0.14 eV, but hardly changes the least direct one.", "In hindsight, the test on AgO probably shows no error of HSE06's."]}, "run_times": {"this_property": ["HSE06 single point with band energies (8 atoms, 81 k-points, bands at 3 k-points): 11 s on 16 vCPUs (AMD EPYC).", "r²SCAN single point with independent-particle optics, 2 runs (8 atoms, 128 k-points): 9 s (1 k-point for the optics, 15 empty bands) and 7.0 min (29 empty bands) on 4 vCPUs (AMD EPYC).", "Together these used 32 vCPU-minutes."]}}